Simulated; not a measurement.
{"formula": "FeRu3Al4", "space_group": "I4/mmm", "property": "Bader charges", "method": {"name": "r²SCAN, with Bader's analysis of the density", "program": "our DFT code", "known_error": "In our tests on over 100 crystals, our DFT code's and VASP's mean charges of an element differed by 0.01 e in the median, and by about 0.3 e at most, in perchlorates, where our DFT code's match a calculation with all the electrons."}, "notes": ["Sites are numbered by element in the order of the structure's list, and are given only where an element's atoms differ by 0.05 e or more.", "A Bader charge is not an oxidation state: in a salt it's usually smaller, and in an alloy it also counts how the atoms share the space.", "Our own script averages the atoms' charges, and gives any maximum of the density on a bond between two like atoms of a non-metal or metalloid to those atoms.", "Electrons between the atoms, as in an electride, count as an atom's unless the density has a maximum there.", "The remaining notes are on the crystal's structure and ground state.", "r²SCAN puts the magnetic metals Cr, Fe and Co too low in energy beside many of their compounds, so one that has been made can seem unstable, most of all where that element is among its competing phases.", "r²SCAN can give a metal moments that are too large, or that the real one lacks, and can choose the wrong order."], "structure": {"cell": {"a": 4.266, "c": 11.595}, "sites": [["Fe", "2a", 0, 0, 0], ["Ru", "2b", 0, 0, 0.5], ["Ru", "4e", 0, 0, 0.2436], ["Al", "8g", 0, 0.5, 0.1274]], "relaxed_in": "r²SCAN", "starting_structure": "a calculated one from the Alexandria database"}, "values": {"mean_charges_e": {"Fe": -0.57, "Ru": -2.43, "Al": 1.96}, "charges_of_unlike_sites_e": {"Ru1": -2.52, "Ru2": -2.38}, "mean_basin_volumes_Å3": {"Fe": 14.9, "Ru": 23.0, "Al": 5.4}}, "ground_state": {"method": "r²SCAN", "program": "our DFT code", "energy_above_hull_meV_per_atom": 35, "magnetic_order": "antiferromagnetic"}, "run_times": {"this_property": ["Our DFT code, r²SCAN single point with Bader charges (16 atoms, 480 k-points, spin-polarised): 60 s on 16 vCPUs (AMD EPYC)."]}}